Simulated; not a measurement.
{"formula": "BiCdSe2I", "space_group": "C2/m", "property": "band gap", "method": {"name": "HSE06, without phonons or spin–orbit coupling, but for the values that name the coupling", "program": "dft", "known_error": "In our tests on 56 compounds of Tl, Pb or Bi, HSE06 without spin–orbit coupling missed the measured gap by 0.5 eV on average, and was usually too wide."}, "notes": ["HSE06's band edges were sought on its k-mesh, at points where the ground state's bands lie at or near their edges, and where its own levels pointed to a narrower gap. So a place that symmetry doesn't fix is usually taken from those bands, and is only rough.", "The change that spin–orbit coupling makes to the gap is from HSE06 made self-consistent with it.", "In our tests on 16 gaps under 4 eV, HSE06 with the coupling was 0.2 eV narrower than measured on average, and it can be 1 eV narrower in an ionic crystal.", "Coordinates of k are in the reciprocal axes of the conventional cell."], "structure": {"cell": {"a": 13.636, "b": 4.193, "c": 10.19, "beta": 91.44}, "sites": [["Bi", "4i", 0.2846, 0, 0.1874], ["Cd", "2a", 0, 0, 0], ["Cd", "2c", 0, 0, 0.5], ["Se", "4i", 0.0795, 0, 0.7582], ["Se", "4i", 0.3578, 0, 0.9419], ["I", "4i", 0.3602, 0, 0.5754]], "relaxed_in": "r²SCAN+rVV10", "starting_structure": "a calculated one from the Materials Project"}, "values": {"band_gap_eV": 2.03, "gap_type": "indirect", "valence_top_at": "zone-boundary point k = (1, 0, 0)", "conduction_bottom_at": "near k = (0.67, 0, 0)", "least_direct_gap_eV": 2.07, "least_direct_gap_at": "zone-boundary point k = (1, 0, 0)", "band_gap_with_spin_orbit_eV": 1.59, "least_direct_gap_with_spin_orbit_eV": 1.65}, "ground_state": {"method": "r²SCAN+rVV10", "program": "dft", "energy_above_hull_meV_per_atom": 3, "band_gap_eV": 1.68, "band_gap_with_spin_orbit_eV": 1.26, "magnetic_order": "none"}, "notes_on_the_results": {"notes": ["At their nearest, the two edges' k-points lie 0.15 Å⁻¹ apart."]}, "run_times": {"this_property": ["HSE06 single point with band energies, 2 runs (10 atoms): 10 s (15 k-points, bands at 3 k-points) and 41 s (48 k-points, bands at 6 k-points) on 16 vCPUs (AMD EPYC).", "HSE06+SOC single point with band energies (10 atoms, 15 k-points, bands at 3 k-points): 53 s on 32 vCPUs (AMD EPYC).", "Together these used 42 vCPU-minutes."]}}